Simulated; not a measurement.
{"formula": "Ra2ScAmO6", "space_group": "Fm-3m", "property": "Bader charges", "method": {"name": "r²SCAN, with Bader's analysis of the density", "program": "our DFT code", "known_error": "In our tests on over 100 crystals, our DFT code's and VASP's mean charges of an element differed by 0.01 e in the median, and by about 0.3 e at most, in perchlorates, where our DFT code's match a calculation with all the electrons."}, "notes": ["A Bader charge is not an oxidation state: in a salt it's usually smaller, and in an alloy it also counts how the atoms share the space.", "Our own script averages the atoms' charges, and gives any maximum of the density on a bond between two like atoms of a non-metal or metalloid to those atoms.", "The values leave out spin–orbit coupling.", "The remaining notes are on the crystal's structure and ground state.", "Nearly all the compounds of Am and Ra from which the hull is built are copies of like elements' compounds, so a missing competing phase is likelier than usual.", "A partly filled 5f shell has several states in r²SCAN, and a calculation can end in one that is up to 0.1 eV per atom above the lowest, with another gap and another ranking of the magnetic orders. In our tests against measurement, r²SCAN bound trivalent americium too weakly, by about 0.8 eV for each Am atom, and tetravalent by 0.4. So it can make americium divalent where it really isn't.", "r²SCAN puts the filled 5f levels of americium too high and the empty ones too low, so the real gap may be much wider than r²SCAN's, as it was by 1.5 to 2 eV in our tests of three dioxides.", "With spin–orbit coupling a gap in r²SCAN is usually too narrow, so it needn't be nearer the real one than the gap without.", "r²SCAN can choose the wrong magnetic order, or give one to a crystal that really has none."], "caution": "The crystal's structure or ground state is in some doubt; see the notes after the results.", "structure": {"cell": {"a": 8.539}, "sites": [["Ra", "8c", 0.25, 0.25, 0.25], ["Sc", "4a", 0, 0, 0], ["Am", "4b", 0.5, 0.5, 0.5], ["O", "24e", 0.2495, 0, 0]], "relaxed_in": "r²SCAN", "starting_structure": "a guess, made by putting other elements into another crystal's structure, with its cell estimated from like compounds, by learned potentials and a fit to DFT's volumes"}, "values": {"mean_charges_e": {"Ra": 1.61, "Sc": 2.09, "Am": 2.39, "O": -1.28}, "mean_basin_volumes_Å3": {"Ra": 25.3, "Sc": 8.5, "Am": 14.0, "O": 13.8}}, "ground_state": {"method": "r²SCAN", "program": "our DFT code", "energy_above_hull_meV_per_atom": 0, "magnetic_order": "antiferromagnetic"}, "notes_on_the_results": {"notes": ["The remaining notes are on the crystal's structure and ground state.", "The ground state's moments on americium are the spins alone, without the orbital moments that spin–orbit coupling brings. The real moments on americium, and their order, may be quite different, or they may vanish."]}, "run_times": {"this_property": ["Our DFT code, r²SCAN single point with Bader charges (20 atoms, 108 k-points, spin-polarised): 23 s on 16 vCPUs (Intel Xeon)."]}}